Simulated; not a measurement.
{"formula": "Sr2CuGaO3S", "space_group": "P4/nmm", "property": "orbital make-up of the electronic states", "method": {"name": "r²SCAN, with Löwdin's projections of the states", "program": "our DFT code", "known_error": "In our tests on 61 crystals, our DFT code and VASP agreed within 0.05 eV on a centre and 1 point on a share nine times in ten, but another choice of orbitals often changes a share by 10 to 60% of itself, and typically moves a centre by 0.1 eV, or by 0.3 for an early metal's d and 0.7 for a metal's p."}, "notes": ["Our DFT code projects the states on free atoms' orbitals, made orthogonal by Löwdin's method, and our own script averages over energy, so counts and shares are approximate.", "A shell's centre is the mean energy of the middle 80% of its filled states, over all its element's atoms, and its marks are the means around their 10% and 90% points. Its count includes its share of the bonds, so a formally empty shell has one too.", "What a shell has below the lowest energy that is counted, as in the 2s bands of N, O and F, is left out, so its count can be short.", "Energies are from the valence-band top, and states are counted down to −12 eV, or −17 for Ga 4s. A shell may have gaps between its marks, so its centre is a mean and needn't be a level. Weight in a distant band can pull a mark far out, and the centre too.", "The shares of the highest filled and the lowest empty state are means over any states that are degenerate with them. Those within 0.3 eV can differ, since a flatter band nearby can outweigh that state.", "The empty d shell of Sr is projected on for the shares, and not for the counts.", "The d shell of Sr is wide enough to take in part of the neighbours' states, so its weight in the filled states can be too high.", "The remaining notes are on the crystal's structure and ground state.", "r²SCAN puts Cu's and Ag's filled d levels too high, so such a compound's gap is typically 0.8 to 1.5 eV too narrow, and can close."], "caution": "Some of these results are doubtful; see the notes after them.", "values": {"filled_shells": {"Cu 3d": {"electrons_per_atom": 9.8, "centre_eV": -2.06, "lower_mark_eV": -4.0, "upper_mark_eV": -0.8}, "Ga 4s": {"electrons_per_atom": 0.5, "centre_eV": -7.59, "lower_mark_eV": -9.6, "upper_mark_eV": -5.6}, "Ga 4p": {"electrons_per_atom": 0.8, "centre_eV": -5.09, "lower_mark_eV": -6.8, "upper_mark_eV": -3.5}, "O 2p": {"electrons_per_atom": 5.2, "centre_eV": -3.56, "lower_mark_eV": -6.0, "upper_mark_eV": -2.4}, "S 3p": {"electrons_per_atom": 5.1, "centre_eV": -3.86, "lower_mark_eV": -5.8, "upper_mark_eV": -0.7}}, "shares_within_0.3_eV_of_the_valence_band_top_percent": {"Cu 3d": 48, "S 3p": 45, "Sr 4d": 3, "O 2p": 1, "the rest": 2}, "shares_within_0.3_eV_of_the_conduction_band_bottom_percent": {"Ga 4s": 31, "Ga 4p": 8, "O 2p": 8, "Sr 4d": 3, "S 3p": 1, "Cu 3d": 1, "the rest": 48}, "shares_of_the_highest_filled_state_percent": {"S 3p": 50, "Cu 3d": 46, "Sr 4d": 2, "O 2p": 1, "the rest": 1}, "shares_of_the_lowest_empty_state_percent": {"Ga 4s": 31, "Ga 4p": 7, "O 2p": 5, "Sr 4d": 1, "the rest": 56}}, "structure": {"origin_choice": 2, "cell": {"a": 3.858, "c": 15.746}, "sites": [["Sr", "2c", 0.25, 0.25, 0.1843], ["Sr", "2c", 0.25, 0.25, 0.4134], ["Cu", "2a", 0.75, 0.25, 0], ["Ga", "2c", 0.25, 0.25, 0.6884], ["O", "2c", 0.25, 0.25, 0.5693], ["O", "4f", 0.75, 0.25, 0.2884], ["S", "2c", 0.25, 0.25, 0.9099]], "relaxed_in": "r²SCAN", "starting_structure": "a calculated one from the Materials Project"}, "ground_state": {"method": "r²SCAN", "program": "our DFT code", "energy_above_hull_meV_per_atom": 15, "magnetic_order": "none"}, "notes_on_the_results": {"notes": ["The rest of the states lies in shells that aren't named, such as most elements' outer s, or in no orbital, as between the atoms. At the conduction-band bottom it is so large that the named shells are a poor description. Most metals' empty p shells aren't projected on, so their neighbours' counts and shares take in part of that weight."]}, "run_times": {"this_property": ["Our DFT code, r²SCAN single point with density of states, 2 runs (16 atoms, 147 k-points, 784-point k-mesh for the density of states): 16 to 25 s each on 16 vCPUs (AMD EPYC).", "Of these, the runs added for the analysis of the shells used 4.3 vCPU-minutes.", "Of these, the runs added for the analysis of the band edges used 6.7 vCPU-minutes."]}}